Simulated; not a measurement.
{"formula": "YAlSe3", "space_group": "Pm", "property": "effective masses", "method": {"name": "r²SCAN+rVV10 without spin–orbit coupling or phonons, as the bare bands' conductivity masses, averaged over each edge's carriers at 300 K", "program": "The DFT code and BoltzTraP2 26.3.1", "known_error": "In our tests against HSE06 with spin–orbit coupling, r²SCAN's mean masses were 8% off for the electrons of 12 semiconductors and 13% off for the holes of nine, which were mostly too light."}, "notes": ["A carrier's mass is the harmonic mean over directions.", "The distance to the next band is the least at one k-point, among the states within 0.1 eV of the edge.", "Coordinates of k are in the reciprocal axes of the conventional cell.", "The remaining notes are on the crystal's structure and ground state.", "The gap in r²SCAN+rVV10 is typically 20 to 30% too narrow, by our tests."], "caution": "The crystal's structure or ground state is in some doubt; see the notes after the results.", "structure": {"cell": {"a": 7.271, "b": 3.862, "c": 10.435, "beta": 106.99}, "sites": [["Y", "1a", 0, 0, 0], ["Y", "1a", 0.2979, 0, 0.378], ["Al", "1b", 0.4366, 0.5, 0.0087], ["Al", "1b", 0.58, 0.5, 0.6494], ["Se", "1a", 0.4835, 0, 0.1542], ["Se", "1a", 0.7009, 0, 0.5586], ["Se", "1b", 0.0498, 0.5, 0.2097], ["Se", "1b", 0.136, 0.5, 0.8523], ["Se", "1b", 0.246, 0.5, 0.5571], ["Se", "1b", 0.6823, 0.5, 0.8941]], "relaxed_in": "r²SCAN+rVV10", "starting_structure": "a calculated one from the Alexandria database"}, "values": {"electron_mass_mₑ": 0.54, "electron_masses_by_direction_mₑ": {"at 4° from the normal to the ab plane": 0.34, "along b": 0.46, "at 4° from a": 1.9}, "electron_density_of_states_mass_mₑ": 0.64, "effective_density_of_conduction_states_at_300_K_per_cm3": 1.3e+19, "conduction_bottom_at": "Γ", "distance_to_the_next_conduction_band_eV": 0.53, "hole_mass_mₑ": 0.75, "hole_masses_by_direction_mₑ": {"at 3° from the normal to the ab plane": 0.32, "along b": 1.6, "at 3° from a": 3.5}, "hole_density_of_states_mass_mₑ": 1.7, "effective_density_of_valence_states_at_300_K_per_cm3": 5.5e+19, "valence_top_at": "near k = (0, 0.08, 0)", "distance_to_the_next_valence_band_eV": 0.27}, "ground_state": {"method": "r²SCAN+rVV10", "program": "dft", "energy_above_hull_meV_per_atom": 65, "magnetic_order": "none"}, "notes_on_the_results": {"notes": ["The remaining notes are on the crystal's structure and ground state.", "Another structure of this formula, one from Alexandria in space group Pm too but with its atoms arranged differently, lies 40 meV per atom below the crystal."]}, "run_times": {"this_property": ["r²SCAN+rVV10 single point with band energies, 6 runs (10 atoms, 36 k-points): from 5 s (bands at 55 k-points) to 49 s (bands at 320 k-points) on 16 vCPUs, summing to 1.9 min.", "r²SCAN+rVV10 single point with band energies (10 atoms, 36 k-points, bands at 1 k-point): 13 s on 4 vCPUs (Intel Xeon).", "BoltzTraP2, band interpolation and Boltzmann transport (10 atoms, 4 bands, 759 irreducible k-points): 26 s on 4 vCPUs (AMD EPYC).", "Together these used 33 vCPU-minutes."]}}